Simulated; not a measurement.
{"formula": "CuZnPu2O8", "space_group": "Cmmm", "property": "band gap", "method": {"name": "HSE06, without phonons or spin–orbit coupling", "program": "dft", "known_error": "We have no test on such magnets, and in our tests on four magnetic dioxides of actinides HSE06 missed the measured gap by 0.3 eV on average."}, "notes": ["The least direct gap is taken within one spin.", "HSE06's band edges were sought on its k-mesh, at points where the ground state's bands lie at or near their edges, and where its own levels pointed to a narrower gap. So a place that symmetry doesn't fix is usually taken from those bands, and is only rough.", "HSE06 can hold up moments and open a false gap in a compound of more than divalent copper that is really a metal.", "Spin–orbit coupling, which is left out, splits a partly filled f shell, and may change this gap markedly.", "Coordinates of k are in the reciprocal axes of the conventional cell.", "The remaining notes are on the crystal's structure and ground state.", "A partly filled 5f shell has several states in r²SCAN, and a calculation can end in one that is up to 0.1 eV per atom above the lowest, with another gap and another ranking of the magnetic orders.", "r²SCAN puts the filled 5f levels of plutonium too high and the empty ones too low, so the real gap may be much wider than r²SCAN's, as it was by 1.5 to 2 eV in our tests of three dioxides.", "r²SCAN can choose the wrong magnetic order, or give one to a crystal that really has none."], "caution": "The crystal's structure or ground state is in some doubt; see the notes after the results.", "structure": {"cell": {"a": 6.366, "b": 6.512, "c": 7.025}, "sites": [["Cu", "2a", 0, 0, 0], ["Zn", "2d", 0, 0, 0.5], ["Pu", "4l", 0, 0.5, 0.2492], ["O", "4g", 0.2952, 0, 0], ["O", "4h", 0.299, 0, 0.5], ["O", "8n", 0, 0.2109, 0.2488]], "relaxed_in": "r²SCAN", "starting_structure": "a calculated one from the Alexandria database"}, "values": {"band_gap_eV": 2.22, "gap_type": "indirect", "valence_top_at": "near k = (0.45, 0.53, 0.37)", "conduction_bottom_at": "zone-boundary point k = (0, 1, 0.5)", "least_direct_gap_eV": 2.32, "least_direct_gap_at": "zone-boundary point k = (0, 1, 0.5)", "band_gap_with_spin_orbit_eV": null}, "ground_state": {"method": "r²SCAN", "program": "dft", "energy_above_hull_meV_per_atom": 70, "band_gap_eV": 0.27, "band_gap_with_spin_orbit_eV": 0.26, "magnetic_order": "ferrimagnetic", "kind_of_order_is_decided_in_this_method": false}, "notes_on_the_results": {"notes": ["Both edges belong to the majority spin.", "HSE06 with spin–orbit coupling isn't set up here for magnets. The change that the coupling makes in r²SCAN would leave a gap of 2.21 eV, but what it does to this partly filled shell there needn't hold in HSE06.", "The remaining notes are on the crystal's structure and ground state.", "The ground state's moments on plutonium are the spins alone, without the orbital moments that spin–orbit coupling brings. The real moments on plutonium, and their order, may be quite different, or they may vanish.", "The magnetic order is undecided, since the lowest states are too close to rank with confidence.", "The gap depends on the order: in r²SCAN and on the same k-points, another state, with opposed spins and no net moment, has a gap that is 0.40 eV wider.", "A distortion to a lower symmetry strains the crystal by up to 0.8% and shifts atoms by up to 0.09 Å, which is averaged out in the structure that is given."]}, "run_times": {"this_property": ["HSE06 single point with band energies, 2 runs (12 atoms, 60 k-points, bands at 9 k-points, spin-polarised): 3.9 to 6.8 min each on 16 vCPUs.", "PBEsol+U single point, 2 runs (12 atoms, 18 k-points, spin-polarised): 11 to 41 s each on 4 vCPUs (AMD EPYC).", "PBEsol+U search for the lowest filling of the orbitals (12 atoms, 18 k-points, spin-polarised, light settings): 43 s on 4 vCPUs (AMD EPYC).", "Together these used 3.0 vCPU-hours."]}}